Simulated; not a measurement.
{"material": "amorphous In₇₀Ge₃₀ oxide", "nominal_atomic_percent": {"Ge": 11.32, "In": 26.42, "O": 62.26}, "how_its_cells_were_made": "The learned potential PET-MAD-S 1.6 cooled 6 melts of about 98 atoms (starting temperature 3300 to 3800 K) at 72 to 83 K/ps, with its pressure corrected to DFT's, to 45% of their starting temperature, and then to 300 K in a few ps. VASP, in r²SCAN+rVV10 without spin, then relaxed each glass's atoms and volume at 0 K. Springs kept the hot anions from pairing. So fast a quench leaves more disorder than a real glass has, and the composition may really crystallise or unmix.", "cell": "Number 5 of 6. One cell's values scatter about the glass's.", "atoms_in_the_cell": {"Ge": 12, "In": 26, "O": 63}, "structure": {"method": "A learned potential's quench, last relaxed in r²SCAN+rVV10 by our DFT code.", "cubic_cell_side_angstrom": 10.851, "positions_angstrom": {"Ge": [[2.11, 8.03, 4.17], [1.88, 7.63, 9.36], [7.61, 5.88, 4.62], [6.55, 0.53, 4.18], [0.27, 10.73, 4.29], [4.64, 3.32, 8.49], [10.24, 4.45, 7.59], [2.37, 5.02, 10.78], [4.27, 10.04, 9.91], [2.08, 2.54, 7.0], [6.81, 0.77, 9.6], [3.63, 8.1, 6.98]], "In": [[6.38, 9.78, 1.4], [7.23, 3.09, 6.58], [10.08, 5.4, 10.79], [7.61, 3.0, 2.59], [9.13, 8.67, 9.63], [9.24, 0.01, 6.87], [0.83, 2.56, 1.89], [3.13, 2.25, 4.1], [1.03, 10.51, 9.96], [8.53, 8.86, 4.21], [6.62, 8.89, 7.13], [7.73, 6.59, 1.36], [3.23, 7.62, 1.25], [5.33, 8.05, 4.37], [0.45, 7.81, 6.67], [9.14, 0.49, 1.3], [7.01, 3.83, 10.52], [9.89, 2.87, 4.5], [5.19, 6.12, 9.3], [10.81, 5.85, 3.44], [4.39, 4.86, 5.81], [4.34, 0.6, 6.71], [4.92, 4.88, 2.19], [9.83, 2.05, 9.42], [0.08, 8.58, 1.79], [4.16, 2.0, 0.47]], "O": [[10.25, 6.11, 7.31], [3.33, 6.64, 10.13], [8.39, 4.51, 1.04], [8.52, 9.08, 7.72], [5.92, 5.82, 0.43], [1.11, 6.77, 4.96], [4.5, 3.97, 3.97], [7.64, 10.14, 10.34], [1.35, 9.52, 3.5], [4.88, 1.04, 4.66], [0.37, 8.55, 8.74], [5.27, 2.58, 6.91], [3.66, 3.86, 10.25], [3.07, 5.5, 1.53], [6.34, 4.42, 8.69], [2.34, 8.85, 5.83], [10.61, 0.43, 8.45], [1.2, 1.25, 3.57], [6.66, 5.01, 5.85], [7.52, 10.41, 5.44], [2.3, 7.06, 7.69], [5.59, 2.26, 9.63], [1.05, 6.07, 9.92], [4.79, 9.43, 6.23], [1.73, 8.61, 0.11], [2.35, 1.02, 6.1], [0.57, 3.93, 3.58], [5.5, 10.61, 8.58], [9.46, 4.08, 9.17], [9.93, 6.66, 1.67], [5.46, 0.34, 0.18], [3.15, 9.18, 8.71], [7.84, 1.33, 8.07], [3.24, 2.12, 8.28], [2.96, 2.46, 2.02], [5.91, 9.79, 3.45], [4.77, 8.77, 0.27], [0.11, 1.34, 0.23], [7.89, 8.53, 2.1], [3.66, 8.06, 3.23], [0.91, 4.09, 0.46], [8.48, 4.46, 3.86], [9.15, 6.83, 4.38], [3.99, 4.86, 7.86], [9.57, 2.21, 2.46], [6.42, 6.24, 3.22], [2.99, 0.32, 10.44], [5.87, 3.17, 1.43], [8.53, 6.82, 10.2], [9.27, 3.52, 6.46], [5.2, 7.66, 8.0], [10.16, 9.72, 0.29], [1.44, 7.23, 2.54], [9.83, 10.18, 3.05], [7.23, 0.78, 2.45], [10.33, 9.4, 5.52], [4.1, 6.91, 5.64], [10.28, 1.06, 5.41], [8.02, 1.84, 10.64], [2.55, 3.62, 5.73], [7.42, 2.11, 4.65], [0.7, 3.23, 7.87], [7.08, 7.66, 5.39]]}}, "density": {"method": "The volume that VASP's r²SCAN+rVV10 gave after the learned potential's quench.", "known_error": "It was 4% from the measured density (root mean square) in 45 oxide glasses and dense films.", "g_per_cm3": 6.32}, "thermal_conductivity": {"method": "Calculated by the harmonic theory of Allen and Feldman, in r²SCAN+rVV10 without spin, by our plane-wave PAW DFT code. That relaxed the cell's atoms again at its volume, to 0.003 eV/Å, and found its force constants by perturbation theory, at 500 eV and Γ. They were interpolated to 4×4×4 wavevectors, with the long-ranged forces of the Born charges. A mode's diffusivity sums its couplings to the others by the heat flux, and we gave that sum's delta function a Gaussian's standard deviation of 1.1 meV, which is four spacings of the lower half of the modes. The modes have Bose–Einstein statistics, and the structure is frozen at every temperature. Anharmonicity, the long free paths of sound waves, any electrons' heat and a film's interfaces are left out.", "known_error": "It usually reads low, and it failed its check on films. For about 55 bulk oxide glasses at room temperature, it gave a median 0.8 of the measured value, and 0.65 to 1.1 for eight in ten. About a quarter of those were measured as diffusivities, which we multiplied by our own heat capacities. For 19 oxide and nitride films the median was 0.8 too, but that range was 0.5 to 1.6, and it predicted the changes between one laboratory's films no better than assuming none. In–Zn and In–Ga–Zn oxides read 0.45 to 0.75, and no oxide of Hf or Zr could be checked. Other temperatures are nearly unchecked, and the cold values can be much lower still, as Si₃N₄'s was at 100 K.", "at_300_k_w_per_m_k": 0.766, "along_x_y_and_z_at_300_k_w_per_m_k": [0.748, 0.798, 0.753], "by_temperature_w_per_m_k": {"100 K": 0.419, "150 K": 0.554, "200 K": 0.651, "250 K": 0.719, "300 K": 0.766, "400 K": 0.825, "500 K": 0.857, "600 K": 0.876}}, "dielectric_response": {"method": "Perturbation theory in r²SCAN+rVV10 by our DFT code, on a shifted 2×2×2 mesh, with the ions' part from the harmonic modes at Γ. One soft mode can dominate that part in a cell.", "known_error": "These weren't themselves checked against measurements. In 356 oxide cells both constants were a median 2% above those of a method in VASP, whose static constant erred by about 25% against measured oxides. That one was 1.6 to 1.8 times too high for five of nine films with much La or Zr, and only 0.4 to 0.6 of the four highest measured constants, those of Nb₂O₅, SrTa₂O₆, LaLuO₃ and a bismuth borate.", "electronic_dielectric_constant": 4.11, "static_dielectric_constant": 14.9, "mean_born_charges_e": {"Ge": 3.71, "In": 3.3, "O": -2.07}}, "run_times": ["r²SCAN+rVV10 relaxation, perturbation theory with a field and Allen–Feldman sums in our DFT code (101 atoms): 672 s on 16 vCPUs (AMD EPYC)."]}